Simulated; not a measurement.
{"formula": "PbU2Se5", "space_group": "P2_1/c", "property": "orbital make-up of the electronic states", "method": {"name": "r²SCAN+rVV10, with Löwdin's projections of the states", "program": "our DFT code", "known_error": "In our tests on 61 crystals, our DFT code and VASP agreed within 0.05 eV on a centre and 1 point on a share nine times in ten, but another choice of orbitals often changes a share by 10 to 60% of itself, and typically moves a centre by 0.1 eV, or by 0.3 for an early metal's d and 0.7 for a metal's p."}, "notes": ["Our DFT code projects the states on free atoms' orbitals, made orthogonal by Löwdin's method, and our own script averages over energy, so counts and shares are approximate.", "A shell's centre is the mean energy of the middle 80% of its filled states, over all its element's atoms, and its marks are the means around their 10% and 90% points. Its count includes its share of the bonds, so a formally empty shell has one too.", "Energies are from the valence-band top, and states are counted down to −12 eV, or −17 for Pb 6s, Pb 6p, U 6d and Se 4p. A shell may have gaps between its marks, so its centre is a mean and needn't be a level. Weight in a distant band can pull a mark far out, and the centre too.", "In reality the 5f states of U are much changed by spin–orbit coupling and by correlation, which are left out, so their figures are only a rough guide.", "The shares of the highest filled and the lowest empty state are means over any states that are degenerate with them. Those within 0.3 eV can differ, since a flatter band nearby can outweigh that state.", "The rest of the states lies in shells that aren't named, such as most elements' outer s, or in no orbital, as between the atoms. Most metals' empty p shells aren't projected on, so their neighbours' counts and shares take in part of that weight.", "The d shell of U is wide enough to take in part of the neighbours' states, so its weight in the filled states can be too high.", "These states are calculated without spin–orbit coupling, which would split Pb 6p and Se 4p.", "The remaining notes are on the crystal's structure and ground state.", "A partly filled 5f shell has several states in r²SCAN, and a calculation can end in one that is up to 0.1 eV per atom above the lowest, with another gap and another ranking of the magnetic orders.", "The ground state's moments on uranium are the spins alone, without the orbital moments that spin–orbit coupling brings. The real moments on uranium, and their order, may be quite different, or they may vanish.", "r²SCAN puts the filled 5f levels of uranium too high and the empty ones too low, so the real gap may be much wider than r²SCAN's.", "r²SCAN+rVV10 can choose the wrong magnetic order, or give one to a crystal that really has none."], "caution": "The crystal's structure or ground state is in some doubt; see the notes after the results.", "structure": {"cell": {"a": 8.637, "b": 7.873, "c": 12.205, "beta": 90.48}, "sites": [["Pb", "4e", 0.0231, -0.0016, 0.316], ["U", "4e", 0.2552, 0.0832, 0.0088], ["U", "4e", 0.4991, 0.0181, 0.3204], ["Se", "4e", 0.0399, 0.6589, 0.4123], ["Se", "4e", 0.2697, 0.1987, 0.7799], ["Se", "4e", 0.2751, 0.6637, 0.6837], ["Se", "4e", 0.2809, 0.0392, 0.5002], ["Se", "4e", 0.4503, 0.6617, 0.402]], "relaxed_in": "r²SCAN+rVV10", "starting_structure": "a measured one from the Crystallography Open Database"}, "values": {"filled_shells": {"Pb 6s": {"electrons_per_atom": 1.9, "centre_eV": -7.68, "lower_mark_eV": -9.5, "upper_mark_eV": -2.3}, "Pb 6p": {"electrons_per_atom": 1.5, "centre_eV": null, "lower_mark_eV": null, "upper_mark_eV": -1.7}, "U 6d": {"electrons_per_atom": 2.4, "centre_eV": null, "lower_mark_eV": null, "upper_mark_eV": -1.6}, "U 5f": {"electrons_per_atom": 2.9, "centre_eV": -0.81, "lower_mark_eV": -2.4, "upper_mark_eV": -0.2}, "Se 4p": {"electrons_per_atom": 4.4, "centre_eV": -2.62, "lower_mark_eV": -4.4, "upper_mark_eV": -1.1}}, "shares_within_0.3_eV_of_the_valence_band_top_percent": {"U 5f": 80, "Se 4p": 16, "U 6d": 2, "Pb 6p": 1, "the rest": 1}, "shares_within_0.3_eV_of_the_conduction_band_bottom_percent": {"U 5f": 88, "Se 4p": 5, "U 6d": 4, "Pb 6p": 1, "the rest": 1}, "shares_of_the_highest_filled_state_percent": {"U 5f": 72, "Se 4p": 23, "U 6d": 3, "Pb 6p": 1, "the rest": 1}, "shares_of_the_lowest_empty_state_percent": {"U 5f": 91, "U 6d": 3, "Se 4p": 3, "Pb 6p": 2, "the rest": 1}}, "ground_state": {"method": "r²SCAN+rVV10", "program": "our DFT code", "energy_above_hull_meV_per_atom": 0, "magnetic_order": "antiferromagnetic"}, "notes_on_the_results": {"notes": ["Part of Pb 6p lies far down, among the s bands, which pull its lower mark down to −12.0 eV, and can pull its centre too, which comes out at −4.22 eV, so neither is given as a value.", "Part of U 6d lies far down, among the s bands, which pull its lower mark down to −12.7 eV, and can pull its centre too, which comes out at −4.41 eV, so neither is given as a value.", "The remaining notes are on the crystal's structure and ground state.", "Against the structure on which the magnetic orders were first compared, the lowest one's relaxation shifts atoms by up to 0.08 Å.", "The ground state's band edges weren't searched for again with spin–orbit coupling, so its gap with that may be too wide."]}, "run_times": {"this_property": ["Our DFT code, r²SCAN+rVV10 single point with density of states, with its SCF unconverged (64 atoms, 36 k-points, 140-point k-mesh for the density of states, spin-polarised): 49 min on 16 vCPUs (AMD EPYC).", "Our DFT code, r²SCAN+rVV10 single point with density of states (64 atoms, 36 k-points, 140-point k-mesh for the density of states, spin-polarised): 58 min on 32 vCPUs (AMD EPYC).", "Together these used 44 vCPU-hours."]}}